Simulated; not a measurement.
{"formula": "Zr7Co2Au2", "space_group": "Imm2", "property": "orbital make-up of the electronic states", "method": {"name": "r²SCAN, with Löwdin's projections of the states", "program": "our DFT code", "known_error": "In our tests on 61 crystals, our DFT code and VASP agreed within 0.05 eV on a centre and 1 point on a share nine times in ten, but another choice of orbitals often changes a share by 10 to 60% of itself, and typically moves a centre by 0.1 eV, or by 0.3 for an early metal's d and 0.7 for a metal's p."}, "notes": ["Our DFT code projects the states on free atoms' orbitals, made orthogonal by Löwdin's method, and our own script averages over energy, so counts and shares are approximate.", "A shell's centre is the mean energy of the middle 80% of its filled states, over all its element's atoms, and its marks are the means around their 10% and 90% points. Its count includes its share of the bonds, so a formally empty shell has one too.", "Energies are from the Fermi level, and states are counted down to −12 eV, or −17 for Zr 4d. A shell may have gaps between its marks, so its centre is a mean and needn't be a level. Weight in a distant band can pull a mark far out, and the centre too.", "Densities of states are of both spins, and are converged to about 5%, except beside narrow peaks and in dips. Those at the Fermi level are averaged over about 0.1 eV, so beside a steep edge they take in its tail.", "The rest of the states lies in shells that aren't named, such as most elements' outer s, or in no orbital, as between the atoms. Most metals' empty p shells aren't projected on, so their neighbours' counts and shares take in part of that weight.", "These states are calculated without spin–orbit coupling, which would split Au 5d.", "The remaining notes are on the crystal's structure and ground state.", "r²SCAN puts the magnetic metals Cr, Fe and Co too low in energy beside many of their compounds, so one that has been made can seem unstable, most of all where that element is among its competing phases."], "values": {"filled_shells": {"Zr 4d": {"electrons_per_atom": 3.1, "centre_eV": -1.74, "lower_mark_eV": -4.4, "upper_mark_eV": -0.3}, "Co 3d": {"electrons_per_atom": 7.9, "centre_eV": -2.13, "lower_mark_eV": -2.9, "upper_mark_eV": -1.1}, "Au 5d": {"electrons_per_atom": 9.5, "centre_eV": -5.42, "lower_mark_eV": -5.8, "upper_mark_eV": -4.3}}, "states_at_the_fermi_level_per_eV_per_atom": 0.78, "mean_states_per_eV_per_atom_in_ranges_from_the_fermi_level": {"−1.5 to 0 eV": 0.95, "−0.3 to 0 eV": 1.01, "0 to 0.3 eV": 0.86, "0 to 1.5 eV": 0.99}, "shares_at_the_fermi_level_percent": {"Zr 4d": 71, "Co 3d": 11, "Au 5d": 2, "the rest": 16}, "states_at_the_fermi_level_per_eV_per_atom_of_its_element": {"Zr 4d": 0.87, "Co 3d": 0.47, "Au 5d": 0.093}}, "structure": {"cell": {"a": 3.335, "b": 14.351, "c": 9.238}, "sites": [["Zr", "2a", 0, 0, 0], ["Zr", "4d", 0, 0.1285, 0.4224], ["Zr", "4d", 0, 0.3149, 0.6285], ["Zr", "4d", 0, 0.3564, 0.2756], ["Co", "4d", 0, 0.2352, 0.9387], ["Au", "2a", 0, 0, 0.6614], ["Au", "2b", 0, 0.5, 0.7601]], "relaxed_in": "r²SCAN", "starting_structure": "a calculated one from the Alexandria database"}, "ground_state": {"method": "r²SCAN", "program": "our DFT code", "energy_above_hull_meV_per_atom": 83, "magnetic_order": "none"}, "notes_on_the_results": {"notes": ["Within 1.5 eV of the Fermi level the density of states, per eV and atom and averaged over about 0.1 eV, is highest (1.19) at −0.55 eV. Within 1.5 eV of the Fermi level it is lowest (0.72) at −1.30 eV."]}, "run_times": {"this_property": ["Our DFT code, r²SCAN single point with density of states (11 atoms, 11×11×11 k-mesh, 21×21×21 k-mesh for the density of states): 5.0 min on 16 vCPUs (AMD EPYC)."]}}